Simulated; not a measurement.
{"formula": "Ca5Pd6Sn", "space_group": "Immm", "property": "relaxed structure and formation energy", "method": {"name": "r²SCAN", "program": "dft", "known_error": "On alloys and other crystals with few anions or none in our tests, it missed measured formation enthalpies by 0.05 eV per atom and volumes by 1.5% on average. Its competing phases and elements may have used any of our builds. Put on one zero, their energies agreed within 0.13 meV per atom in nine of ten, but about one magnetic run in fifty ended in another state."}, "notes": ["A learned potential took the relaxation's first steps, and DFT finished it. No distortion of lower symmetry was looked for, except any that an order of spins or orbitals brings, so the crystal may be unstable against one.", "The values with spin–orbit coupling rest on a further run, with no atom moved. All the others leave it out.", "The hull is built from a list of measured and predicted phases of these elements, in the same method. Most of those were relaxed by a learned potential and then loosely by DFT, which in a few left the potential's cell as it was.", "In our tests the cohesive energies of 22 transition metals missed by 0.4 eV per atom on average, and a compound carries its elements' errors in proportion.", "The states at the Fermi level are averaged over about 0.1 eV.", "A label such as Ca1 counts that element's sites, in the structure's order.", "The formation energy is relative to fcc Ca, fcc Pd (ferromagnetic in r²SCAN, unlike the real metal; the moments lower that metal by about 10 meV per Pd atom) and grey Sn.", "Our list of phases has no other structure of this formula, so none was compared.", "r²SCAN puts grey tin, the reference for Sn, about 0.1 eV per atom too far below white tin, the metal (against the real difference in Mehl et al., arXiv:2010.07168). So a metal's formation energy can be about 0.1 eV too high for each Sn atom, as our fit to measured intermetallics also finds, with a wide scatter. That changes its energy above the hull only where elemental Sn is a competing phase."], "values": {"formation_energy_eV_per_atom": -0.657, "energy_above_hull_meV_per_atom": 85, "cohesive_energy_eV_per_atom": 3.85, "band_gap_eV": 0.0, "states_at_fermi_level_per_eV_per_atom": 0.37, "unenhanced_sommerfeld_coefficient_mJ_per_K2_per_mol_of_atoms": 0.87, "density_g_per_cm3": 6.39, "volume_Å3_per_atom": 20.74, "magnetic_order": "none", "formation_energy_with_spin_orbit_eV_per_atom": -0.651, "band_gap_with_spin_orbit_eV": 0.0, "states_at_fermi_level_with_spin_orbit_per_eV_per_atom": 0.37, "dimensions_of_bonding": 3, "is_polar": false, "nearest_neighbours_Å": {"Pd–Sn": 2.81, "Ca–Pd": 2.92}, "neighbours": {"Ca1": "8 Pd (4 at 2.93 and 4 at 3.10 Å), 2 Sn at 3.44 Å and 4 Ca at 3.47 Å", "Ca2": "8 Pd (2 at 2.92, 4 at 2.95 and 2 at 3.16 Å) and 4 Ca (2 at 3.44 and 2 at 3.46 Å)", "Ca3": "8 Pd (6 at 3.07 and 2 at 3.09 Å) and 6 Ca (2 at 3.44, 2 at 3.46 and 2 at 3.47 Å)", "Pd1": "2 Sn at 2.91 Å, 6 Ca (2 at 2.92, 2 at 3.09 and 2 at 3.10 Å) and 5 Pd (1 at 3.10 and 4 at 3.37 Å)", "Pd2": "1 Sn at 2.81 Å, 7 Ca at 2.93 to 3.16 Å and 3 Pd (1 at 3.23 and 2 at 3.37 Å)", "Sn": "8 Pd (4 at 2.81 and 4 at 2.91 Å) and 6 Ca (2 at 3.44 and 4 at 3.49 Å)"}, "lowest_mixture_of_other_formulas": [{"formula": "Ca2Pd2Sn", "space_group": "C2/c", "share_of_atoms": 0.417, "formation_energy_eV_per_atom": -0.816, "structure_is_from": "OQMD"}, {"formula": "CaPd", "space_group": "Cmcm", "share_of_atoms": 0.333, "formation_energy_eV_per_atom": -0.67, "structure_is_by_analogy": true}, {"formula": "CaPd2", "space_group": "Fd-3m", "share_of_atoms": 0.25, "formation_energy_eV_per_atom": -0.716, "structure_is_from": "the Materials Project"}], "energy_above_that_mixture_meV_per_atom": 85}, "structure": {"cell": {"a": 4.923, "b": 6.874, "c": 14.708}, "sites": [["Ca", "2a", 0, 0, 0], ["Ca", "4i", 0, 0, 0.3321], ["Ca", "4j", 0.5, 0, 0.1663], ["Pd", "4h", 0, 0.2257, 0.5], ["Pd", "8l", 0, 0.2651, 0.1562], ["Sn", "2d", 0.5, 0, 0.5]], "relaxed_in": "r²SCAN", "before_relaxation": {"source": "a calculated one from the Alexandria database", "space_group": "Immm", "cell": {"a": 4.913, "b": 7.019, "c": 14.774}, "sites": [["Ca", "2a", 0, 0, 0], ["Ca", "4i", 0, 0, 0.332], ["Ca", "4j", 0.5, 0, 0.166], ["Pd", "4h", 0, 0.2266, 0.5], ["Pd", "8l", 0, 0.2632, 0.1571], ["Sn", "2d", 0.5, 0, 0.5]]}}, "notes_on_the_results": {"notes": ["No lower state came from starting with parallel spins."]}, "run_times": {"relaxation_and_ground_state": ["The learned potential PET-MAD, first guess at the structure, which DFT may not use (12 atoms): 12 s on 4 vCPUs (AMD EPYC).", "r²SCAN single point, 4 runs (12 atoms): from 19 s (135 k-points, light settings) to 33 s (135 k-points, spin-polarised, light settings) on 4 vCPUs (Intel Xeon), summing to 1.8 min.", "r²SCAN single point (12 atoms, 360 k-points): 12 s on 16 vCPUs (Intel Xeon).", "r²SCAN relaxation (12 atoms, 160 k-points, 6 steps): 17 s on 16 vCPUs (Intel Xeon).", "r²SCAN single point with band energies (12 atoms, 200 k-points, bands at 162 k-points): 23 s on 16 vCPUs (Intel Xeon).", "r²SCAN single point with density of states (12 atoms, 72 k-points, 576-point k-mesh for the density of states): 16 s on 16 vCPUs (Intel Xeon).", "r²SCAN+SOC single point with density of states (12 atoms, 72 k-points, 576-point k-mesh for the density of states): 48 s on 16 vCPUs (Intel Xeon).", "Together these used 39 vCPU-minutes."]}}